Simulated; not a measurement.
{"formula": "KCo2F6", "space_group": "C2/m", "property": "effective masses", "method": {"name": "r²SCAN+U without spin–orbit coupling or phonons, as the bare bands' conductivity masses, averaged over each edge's carriers at 300 K", "program": "The DFT code and BoltzTraP2 26.3.1"}, "notes": ["A carrier's mass is the harmonic mean over directions.", "The distance to the next band is the least at one k-point, among the states within 0.1 eV of the edge.", "The moments are held in their order, which a real crystal may have lost at 300 K. Another order, even of nearly the same energy, can halve or double a heavy mass.", "Values are capped at 50 mₑ. A heavier mass is only rough, and the interpolation's noise can make it far too light.", "These masses can depend strongly on the U, and with the same U two codes differed by a quarter in one of our tests. Real carriers in such a crystal may hop as small polarons, which are left out.", "The remaining notes are on the crystal's structure and ground state.", "In our tests on five chlorides and bromides, the gap in r²SCAN with a U was up to 1.5 eV too narrow. We have tested no fluoride, whose gap may be several eV too narrow.", "r²SCAN+U can choose the wrong magnetic order, or give one to a crystal that really has none.", "With a U, an order of the d orbitals can distort a crystal far more than it really does."], "caution": "Some of these results are doubtful; see the notes after them.", "values": {"electron_mass_mₑ": 11, "electron_masses_by_direction_mₑ": {"along b": 3.9, "at 4° from [10−1]": "over 50", "at 22° from the normal to the ab plane": "over 50"}, "electron_density_of_states_mass_mₑ": 12, "effective_density_of_conduction_states_at_300_K_per_cm3": 1e+21, "distance_to_the_next_conduction_band_of_its_spin_eV": 0.0, "hole_mass_mₑ": 9.0, "hole_masses_by_direction_mₑ": {"along b": 3.0, "at 19° from a": "over 50", "at 19° from the normal to the ab plane": "over 50"}, "hole_density_of_states_mass_mₑ": 12, "effective_density_of_valence_states_at_300_K_per_cm3": 1e+21, "distance_to_the_next_valence_band_of_its_spin_eV": 0.03}, "structure": {"cell": {"a": 12.431, "b": 9.203, "c": 5.297, "beta": 115.08}, "sites": [["K", "2a", 0, 0, 0], ["K", "2d", 0, 0.5, 0.5], ["Co", "8j", 0.2499, 0.1672, 0.7494], ["F", "4i", 0.1575, 0, 0.7814], ["F", "4i", 0.3436, 0, 0.7258], ["F", "8j", 0.1522, 0.1931, 0.3435], ["F", "8j", 0.1542, 0.3097, 0.8411]], "relaxed_in": "r²SCAN+U (U = 2.3 eV on Co)", "starting_structure": "a calculated one from the Alexandria database"}, "ground_state": {"method": "r²SCAN+U", "program": "dft", "energy_above_hull_meV_per_atom": 49, "magnetic_order": "antiferromagnetic"}, "notes_on_the_results": {"notes": ["Electrons: 3.92 mₑ along b, 280 at 4° from [10−1] and 440 at 22° from the normal to the ab plane, with a harmonic mean of 11.5. Their density-of-states mass, with all bands and valleys, is 12.0 mₑ. At the edge's own wavevector, the next band of its spin lies 0.14 eV higher. Among the states within 0.1 eV of the edge, that vertical distance falls to zero.", "Holes: 3.02 mₑ along b, 940 at 19° from a and 2600 at 19° from the normal to the ab plane, with a harmonic mean of 9.02. Their density-of-states mass, with all bands and valleys, is 11.9 mₑ. At the edge's own wavevector, the next band of its spin lies 0.17 eV lower. Among the states within 0.1 eV of the edge, that vertical distance falls to about 0.03 eV.", "The gap of these bands, 0.16 eV, is well under HSE06's, 0.55, but HSE06 can overstate the gaps of such compounds, so either may be the nearer.", "The real crystal may be a metal, without these band edges.", "The magnetic cell is twice as large as the crystal's primitive cell. That folds the bands, so the next band can be the same one, brought from another wavevector.", "The remaining notes are on the crystal's structure and ground state.", "The crystal's structure is within 0.1 Å of space group P-31m.", "The crystal's relaxation began in space group P-31m with 9 atoms in the primitive cell, and didn't keep that symmetry."], "on_the_method": {"known_error": "We have no test on magnets or on bands as narrow as its electrons' and holes', whose masses depend strongly on the functional and the U, and whose real carriers often hop as small polarons."}}, "run_times": {"this_property": ["r²SCAN+U single point with band energies, 5 runs (36 atoms, 96 k-points, spin-polarised): from 48 s (bands at 1 k-point) to 4.0 min (bands at 320 k-points) on 16 vCPUs (Intel Xeon), summing to 13 min.", "BoltzTraP2, band interpolation and Boltzmann transport (36 atoms, 8 bands, 226 irreducible k-points): 4 s on 4 vCPUs (AMD EPYC).", "Together these used 3.6 vCPU-hours."]}}